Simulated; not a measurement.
{"formula": "Zn2Sn2AsP3", "space_group": "C2", "property": "point defect", "of": {"defect": "Li on Zn's site"}, "method": {"name": "DD-RSH-CAM supercell at one k-point, with the atoms held where r²SCAN left them after a search in PBEsol, and corrected for its size", "program": "VASP 6.6.1, with our DFT code for the band gap and the permittivities, and pydefect 0.10.1 for the correction", "known_error": "Four deep acceptors' levels were 0.4 to 1.2 eV deeper than measured."}, "notes": ["Charges from +1 to −1 were calculated, in a supercell of 48 atoms whose images lie 10.7 Å apart. There, at one mean-value k-point, away from Γ, VASP relaxed seven defect structures with PBEsol, and then, with r²SCAN, the best at each charge that the defect held. A relaxation stops, often at its first step in the second functional, once it is predicted to gain under 4 meV more in the first or 8 meV in the second, and that gain is counted. One that runs out of steps may have up to 50 meV left. The size correction (after Kumagai and Oba) uses a static permittivity of 13.2 to 13.7 by axis.", "Only the nearest neighbours are listed, so longer bonds may be left out.", "A shallow level's depth isn't the hybrid's own, since the model takes its mass and permittivity from the study in r²SCAN."], "caution": "Some of these results are doubtful; see the notes after them.", "values": {"host_band_gap_eV": 1.46, "stable_charges": [0, -1], "transition_levels": [{"charges": "0/-1", "above_valence_band_eV": 0.02, "below_conduction_band_eV": 1.44, "kind": "shallow acceptor"}]}, "structure": {"cell": {"a": 12.781, "b": 5.695, "c": 5.71, "beta": 116.55}, "sites": [["Zn", "4c", 0.1293, 0, 0.8695], ["Sn", "4c", 0.1256, 0.512, 0.379], ["As", "2a", 0, 0.229, 0], ["P", "2b", 0, 0.7797, 0.5], ["P", "4c", 0.2501, 0.2582, 0.7693]], "relaxed_in": "r²SCAN", "starting_structure": "a calculated one from the Open Quantum Materials Database"}, "ground_state": {"method": "r²SCAN", "program": "our DFT code", "energy_above_hull_meV_per_atom": 3, "magnetic_order": "none"}, "notes_on_the_results": {"notes": ["VASP then ran DD-RSH-CAM on two of the defect's structures and on the perfect cell, with the atoms held. Those are the states that were stable in r²SCAN or might become so, and the hybrid hasn't tested any other charge. The valence-band top is the perfect cell's highest level, moved by r²SCAN's step from its k-point to the true top, and the gap of 1.5 eV is DD-RSH-CAM's by our DFT code. These values leave out spin–orbit coupling, which narrows the ground state's gap by 0.04 eV. DD-RSH-CAM's share of exact exchange falls from 100% at short range to 9% at long range, which is the inverse of the crystal's electronic permittivity, and is half way between at 0.4 Å.", "As the Fermi level rises through the gap, the defect's charge goes from 0 to −1. (0/−1) is shallow: no deeper state of its hole was found, and a hydrogen-like model with a calculated band mass of 0.31 free-electron masses binds it by roughly 0.023 eV. No positive state was found to be stable in the gap.", "Counting from the valence-band top, the study from r²SCAN's energies, in HSE06's gap of 1.4 eV, has (0/−1) shallow, about 0.023 eV from the valence-band top by a hydrogen-like model.", "At a charge of −1, it has 3 P at 2.40 Å and 1 As at 2.47 Å, where Zn had 3 P at 2.38 Å and 1 As at 2.47 Å.", "In DD-RSH-CAM some of the charge is in a band at a charge of 0, so that state is left out.", "These further numbers aren't settled. A state at a charge of 0 isn't counted, since some of the charge is in a band. If it is counted, then by DD-RSH-CAM's own states, at 0 and −1, (0/−1) lies 0.17 eV above the valence-band top. The energy of so spread a hole depends on the cell. At its one k-point, the perfect crystal's highest filled level lies 0.16 eV below the valence-band top, and the hole gains up to 0.16 eV by exchange with itself.", "The remaining notes are on the crystal's structure and ground state.", "At its size, the gap in r²SCAN is typically 20 to 40% too narrow, by our tests, and can be under half the real one."]}, "run_times": {"this_property": ["Our DFT code, r²SCAN DFPT permittivity and Born charges with their ground state (8 atoms, 128 k-points, 9×9×9 k-mesh for the density and further k-points of its own for the field's response): 89 s on 16 vCPUs (AMD EPYC).", "Our DFT code, RPA@r²SCAN dielectric matrix at one q-point with its ground state (8 atoms, 4 k-points, 775 empty bands, 150 eV screening cutoff): 20 s on 16 vCPUs (Intel Xeon).", "Our DFT code, DD-RSH-CAM single point (8 atoms, 75 k-points): 1.8 min on 16 vCPUs (Intel Xeon).", "Our DFT code, DD-RSH-CAM's screened stand-in single point with band energies (8 atoms, 75 k-points, bands at 3 k-points): 2.4 min on 16 vCPUs (Intel Xeon).", "Our DFT code, r²SCAN single point (8 atoms, 48 k-points): 13 s on 4 vCPUs (Intel Xeon Platinum 8488C).", "Our DFT code, HSE06 single point with band energies (8 atoms, 75 k-points, bands at 3 k-points): 86 s on 16 vCPUs (Intel Xeon).", "Our DFT code, r²SCAN single point with band energies (8 atoms, 5×5×5 k-mesh, bands at 4 k-points): 14 s on 4 vCPUs (Intel Xeon).", "Our DFT code, r²SCAN DFPT Γ-point phonons, permittivity and Born charges with their ground state (8 atoms, 128 k-points, 9×9×9 k-mesh for the density and further k-points of its own for the field's response): 2.2 min on 16 vCPUs (AMD EPYC).", "pydefect, finite-size charge corrections, 7 runs: 2 to 4 s each on 4 vCPUs (AMD EPYC), summing to 16 s.", "Its runs, timed or not, include those on the perfect crystal, and the semilocal search for the defect's structures."]}}